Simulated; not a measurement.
{"step": "Ni(iPr-amd)2* → Ni(iPr-amd)* + iPr-amd*", "covered_by": "CH3*, 12 in the cell, or 7.3 a nm²", "abbreviations": {"iPr-amd": "N,N'-diisopropylacetamidinate, C8H17N2"}, "face": "NiAl(110)", "about": "Part of a network of reactions for the thermal atomic layer deposition of NiAl on itself. The slab was cut from the crystal at rev-vdW-DF2's lattice (a = 2.881 Å), and is 6.2 Å thick, with its lowest 50% of atoms held and Al and Ni outermost. In rev-vdW-DF2 it had the lowest surface energy of 8 endings of 5 low-index faces that aren't polar, each in its smallest cell, at chemical potentials midway between those of the film's equilibria with its two neighbouring solids. In rev-vdW-DF2's tests of this slab with Cl, CO and an adatom, a finer k-mesh than the energies' moved an energy of adsorption by up to 0.02 eV (1.2%), a wider cell (where the site was the same) by 0.01 eV (1.1%), and more held layers by 0.04 eV (2.9%), where the percentages are of those energies' mean size.", "method": "Plane-wave PAW DFT in our DFT code. rev-vdW-DF2 made the structures and vibrations, from starts that learned potentials proposed, and r²SCAN+rVV10, optB88-vdW and RPBE are single points on those structures. optB88-vdW is close kin to rev-vdW-DF2, so their agreement shows little. RPBE has no dispersion, so it binds large fragments too weakly, to the slab and to each other. A star marks what is adsorbed. Energies are electronic, with no zero-point energy unless they say so. PET-MAD ran with D3 dispersion. The slab is Al56Ni56, with its lowest 56 atoms held, in a cell of 1.64 nm² by 27.5 Å, with a dipole correction. Its k-mesh is 2×2 shifted for structures and 3×3 for energies, which are extrapolated from a Gaussian smearing of 0.2 eV. Each energy had a search for lower electronic states. rev-vdW-DF2's also tested for a magnet, and the other methods have spin only where it found one. In a bond or a structure the slab's atoms are marked (s) and the layer's (l), and z is from the slab's highest atom under the layer alone. Atoms count as bonded within 1.22 times the sum of their covalent radii plus 0.1 Å, and hollows of different stacking aren't told apart. Wavenumbers are with the slab held still, so by the reduced mass the stretch of a bond to one of its atoms is too low, by up to about half where that atom is much the lighter. The layer is held still too, so the stretch of a heavy atom's bond to one of its light atoms can be several times too low. The layer's copies are spectators, and whatever the equation names is added to them. Every structure has that same count, which stay whole on the slab but are arranged anew, and its energy is taken against the layer alone, as its own search arranged it, which needn't be the lowest way. What is added can squeeze the spectators into the rest of a small cell, which can cost more than on a wide face at this coverage. Only a metal atom that is added, bare or in a complex, may bond to spectators, and not if one of its ligands is their like. Any other bond to one counts as another species, and so as another step. Whether such a layer would form, or last at a process's temperature, isn't tested here. Each reactant and product is at its lowest found, in a cell of its own with the whole layer. But Ni(iPr-amd)2* was sought by landing the free molecule, so a lower form may lie behind a barrier. A path may pass through such a form, and the values still count from the given one.", "the_layer_alone_in_rev-vdW-DF2": {"copies_by_their_bonds": {"C to 1 Al": 7, "C to 1 Al and 2 Ni": 5}}, "search": "The learned potential PET-MAD began 64 scans, tried tops in 64 further arrangements of the spectators, and refined the lowest. A further search put DFT's top on the clean face among the spectators. DFT tried only the lowest few paths, and a lower one may exist. Moves between sites, of the spectators too, are taken to be faster than the step.", "known_errors": ["Against 15 barriers of small molecules on Ru, Rh, Ir and NiAl, derived from measurements (three are those of functionals that match molecular beams, one of them RPBE), the mean absolute error was 0.41 eV (46% of the mean size) in rev-vdW-DF2, 0.50 (55%) in r²SCAN+rVV10, 0.35 (39%) in optB88-vdW and 0.16 (18%) in RPBE. On average rev-vdW-DF2 put the 7 from the gas 0.56 eV (77%) too low, the 5 splittings on the surface 0.29 eV (31%) too low and the 3 recombinations 0.28 eV (22%) too high. In rev-vdW-DF2, 29 differences between them of over 0.2 eV (0.87 on average) were 58% off, and 86% had the right sign. So rev-vdW-DF2 missed our pass mark (0.2 eV and 25%, with differences under 50% off and 85% right in sign). RPBE met it. Trends between faces are barely tested. No measured case had a halogen, a precursor or a large ligand, or was on Mo or a silicide.", "In all 26 whole reactions that were checked against tabulated enthalpies (of metal halides, carbonyls and RuO₄), all four methods put the way from the gaseous precursor to the film too far uphill, by a mean 1.6 to 1.9 eV a molecule (47% to 57% of the mean size). Their spread doesn't show this error, and how it's shared among the steps is unknown.", "That check is of clean faces. Among spectators only two values were checked, water's binding among O on Ru and CO's barrier to burning among O on Rh (with 0.44 of a layer, against the measured 0.5), and the mean absolute error was 0.18 eV (20% of the mean size) in rev-vdW-DF2, 0.33 (37%) in r²SCAN+rVV10, 0.18 (21%) in optB88-vdW and 0.27 (30%) in RPBE. These are too few for a pass.", "A lower arrangement may exist. A fragment that is no step's reactant has seldom had such a start.", "Of 161 random states and tops on covered faces, a search twice as long from another seed found one lower by over 0.1 eV for 29 (18%), by 1.12 eV at most, and only a higher one for 25. It found one for 1 of the 2 that had none.", "In 14 random cases with no spin in the narrower cells, VASP's r²SCAN+rVV10 gave the saddles' heights over their two ends within 0.008 eV of this program's on average (1.0% of their mean size), and 0.04 eV at worst."], "outcome": "On the lowest proposed path DFT couldn't converge this step's saddle, so the barrier is only an estimate, which may be too high or too low. The top is no stationary point: DFT relaxed it with its reacting coordinates held where PET-MAD's path was highest, and with springs on any other bond within the adsorbate that was about to part. Its distances from the slab were held too, as a first relaxation slid away from that point or was otherwise unsound. ", "top_above_the_reactants_eV": {"clean": {"rev-vdW-DF2": 0.21, "r²SCAN+rVV10": 0.03, "optB88-vdW": 0.19, "RPBE": 0.27}}, "top_above_the_free_molecule_eV": {"clean": {"rev-vdW-DF2": -1.86, "r²SCAN+rVV10": -2.19, "optB88-vdW": -2.18, "RPBE": 1.26}}, "in_rev-vdW-DF2": {"apart": {"Ni(iPr-amd)2*": "it lies clear of the slab"}, "at_the_top": {"bonds_to_the_slab_Å": {"N18–Al(s)": [1.95]}, "own_bonds_Å": {"C2–C6": 1.52, "C6–N7": 1.29, "N7–C8": 1.47, "C8–C10": 1.53, "C8–C14": 1.53, "C6–N18": 1.41, "N18–C19": 1.48, "C19–C21": 1.53, "C19–C25": 1.52, "C29–C33": 1.5, "Ni1–N34": 1.93, "C33–N34": 1.34, "N34–C35": 1.46, "C35–C37": 1.53, "C35–C41": 1.53, "Ni1–N45": 1.99, "C33–N45": 1.34, "N45–C46": 1.46, "C46–C48": 1.52, "C46–C52": 1.53}, "bader_charge_e": -0.61, "bader_charges_e": {"Ni1": 0.68, "C2": 0.01, "C6": 1.0, "N7": -1.14, "C8": 0.35, "C10": 0.02, "C14": 0.02, "N18": -1.32, "C19": 0.33, "C21": 0.02, "C25": -0.01, "C29": 0.01, "C33": 0.99, "N34": -1.12, "C35": 0.39, "C37": 0.03, "C41": 0.03, "N45": -1.11, "C46": 0.39, "C48": 0.03, "C52": 0.02}, "work_function_eV": {"the_layer_alone": 4.2, "with_it": 3.39}, "moment_of_the_cell_μB": 1.29, "wavenumbers_cm-1": "89i 23 34 38 48 55 62 66 72 78 79 85 93 103 110 115 129 139 147 148 159 166 170 188 212 217 224 241 263 265 268 275 281 308 312 322 339 345 347 357 383 403 406 412 422 445 448 467 514 530 532 553 581 604 684 759 794 799 815 857 871 884 895 899 902 907 912 919 920 928 929 961 982 996 1002 1008 1043 1088 1098 1106 1109 1111 1119 1126 1145 1152 1155 1165 1181 1204 1253 1287 1293 1311 1313 1318 1320 1326 1334 1340 1342 1344 1350 1353 1355 1359 1363 1366 1403 1408 1415 1419 1425 1427 1427 1428 1429 1434 1435 1440 1441 1442 1446 1448 1451 1455 1458 1461 1465 1477 1560 2582 2812 2884 2907 2907 2932 2932 2936 2939 2940 2941 2944 2945 2951 2960 2973 2979 2996 2999 3001 3003 3006 3006 3009 3012 3017 3022 3022 3030 3033 3033 3045 3070 3082", "to_the_nearest_spectators_Å": ["H4–H(l) 1.80", "H17–H(l) 2.19", "H49–H(l) 2.27"]}}, "notes": ["Ni(iPr-amd)2* is bound differently on the clean face (Ni to 2 Al and 2 Ni; N to 1 Al (×2)), so the two faces' values are of unlike states.", "The two faces' tops are bound in unlike ways, so their difference includes a change of path.", "In RPBE the reactant lies above the free molecule at this structure, so barriers and rates from that state mean little there."], "run_times": ["a search for a fragment's layers with the learned potential PET-MAD (208 atoms): 7,229 s on 16 vCPUs (AMD EPYC).", "anneals by molecular dynamics, and relaxations with a learned potential, and not DFT (160 atoms): 161 s on one shared H100.", "relaxations with a learned potential, and not DFT (160 atoms): 2 s on one shared H100.", "rev-vdW-DF2 relaxation of a slab in our DFT code, 4 runs (160 atoms): 158 to 343 s each on 16 vCPUs (AMD EPYC, Intel Xeon).", "rev-vdW-DF2 single point on a slab in our DFT code, with a search for lower electronic states, 3 runs (160 atoms): 44 to 1,253 s each on 16 vCPUs (AMD EPYC, Intel Xeon).", "a search for a fragment's poses with the learned potential PET-MAD (167 atoms): 935 s on 16 vCPUs (AMD EPYC).", "a search for a step's saddles with the learned potential PET-MAD, 3 runs (167 to 215 atoms): 2,040 to 15,750 s each on 16 vCPUs (AMD EPYC, Intel Xeon).", "a search for a fragment's poses among spectators with the learned potential PET-MAD (215 atoms): 2,063 s on 16 vCPUs (AMD EPYC).", "rev-vdW-DF2 search for a saddle and its ends in our DFT code, with the learned potential PET-MAD choosing the steps, 2 runs (215 atoms): 16,377 to 29,722 s each on 16 vCPUs (AMD EPYC, Intel Xeon).", "r²SCAN+rVV10 single point on a slab in our DFT code, with a search for lower electronic states (160 atoms): 248 s on 16 vCPUs (AMD EPYC).", "optB88-vdW single point on a slab in our DFT code, with a search for lower electronic states (160 atoms): 165 s on 16 vCPUs (AMD EPYC).", "RPBE single point on a slab in our DFT code, with a search for lower electronic states (160 atoms): 100 s on 16 vCPUs (AMD EPYC).", "rev-vdW-DF2 relaxation of a held top in our DFT code, with the learned potential PET-MAD choosing the steps, 2 runs (215 atoms): 436 to 1,437 s each on 16 vCPUs (Intel Xeon).", "rev-vdW-DF2 single point on a slab in our DFT code, with a search for lower electronic states (215 atoms): 343 s on 32 vCPUs (AMD EPYC).", "r²SCAN+rVV10 single point on a slab in our DFT code, with a search for lower electronic states (215 atoms): 624 s on 32 vCPUs (Intel Xeon).", "optB88-vdW single point on a slab in our DFT code, with a search for lower electronic states (215 atoms): 331 s on 32 vCPUs (Intel Xeon).", "RPBE single point on a slab in our DFT code, with a search for lower electronic states (215 atoms): 225 s on 32 vCPUs (AMD EPYC).", "rev-vdW-DF2 force constants of an adsorbate by finite differences in our DFT code, 10 runs (215 atoms): 1,489 to 4,663 s each on 16 vCPUs (AMD EPYC, Intel Xeon)."]}